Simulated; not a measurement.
{"material": "amorphous SiO₂/largely crystalline HfO₂ with an oxide layer of 75% Sr and 25% Nb", "family": "dipole layers between amorphous silica and largely crystalline hafnia", "design": {"dopant": "Nb", "codopant": "Sr", "share": 75}, "added_cations_1e14_per_cm2": {"Nb": 1.81, "Sr": 5.44}, "method": "Learned potentials made this structure. NEP89 quenched the two films, and PET-MAD relaxed them, and then, with every mass set to 25 u, melted the middle of the stack at 5000 K, held it at 3200 K for 4.5 ps, cooled it to 1400 K in 9 ps and then to 100 K, and relaxed it. r²SCAN at 500 eV (PAW, Γ point, dipole correction) then relaxed it for up to 12 steps, towards 0.12 eV/Å. Atoms tagged 0 stayed where the potentials put them, and those tagged 2 moved as one body. The undoped stacks' and crystalline oxides' values were calculated beforehand in the DFT code, with the same PAW files. A threshold shift is the vacuum step of a blank, which is the same stack with a layer of HfO₂, less this stack's.", "check_against_measurements": "This method missed its check: for six elements, differences between mean shifts were 0.32 V off, where 0.25 was allowed and predicting no change gives 0.44. That supports a large change's direction, and not its size. The other quantities are unchecked. No measured shift was compared for Nb. Measured with Sr alone, in other stacks: the most negative of five caps of unknown dose (Kirsch et al., Applied Physics Letters, 2008), whose shifts were 0.25 to 0.6 V in size (Sivasubramani et al., VLSI Symposium 2007).", "limits": "There is no silicon channel, gate metal or fixed charge, and the layer was put at the interface by hand. The potentials have no explicit long-range electrostatics. PET-MAD's energies favour large dipoles more than r²SCAN's do, so it probably exaggerates differences between layers. The slab's free faces can set its gap. The melt's height is fixed by an assumed volume for each oxide, which the added thickness mostly repeats.", "note": "This is one small glass. Its step scatters from glass to glass by 0.6 to 1.2 V, depending on the layer, so only the mean of many is a prediction. A state's shares are as the DFT code divides it among the atoms, and another division would give other shares.", "zero_of_the_shifts": "The blank only adds HfO₂ to HfO₂, which should shift nothing, yet its vacuum step lies 0.26 ± 0.05 V from that of the stack with no layer, for an unknown cause. So the zero of these shifts is unsure by about that much, and those from the blank were mostly more negative than the measured ones.", "threshold_shift_of_all_cells_V": {"mean": -0.974, "standard_error": 0.083, "cells": 128, "mean_from_the_stack_with_no_layer": -0.709}, "r2SCAN": {"vacuum_step_hafnia_less_silica_eV": -1.069, "slab_gap_eV": 4.347, "highest_filled_state_shares": {"O": 0.95, "Si": 0.04, "Hf": 0.0, "Sr": 0.01, "Nb": 0.0}, "lowest_empty_state_shares": {"O": 0.34, "Si": 0.02, "Hf": 0.04, "Sr": 0.01, "Nb": 0.58}, "threshold_shift_V": -0.451, "largest_force_left_eV_per_angstrom": 0.064, "dopants": {"Nb": {"effective_coordination_number": 3.84, "oxygen_bond_angstrom": 1.855, "share_of_its_oxygens_on_Si": 0.25, "share_of_its_oxygens_on_Hf": 0.38}, "Sr": {"effective_coordination_number": 5.14, "oxygen_bond_angstrom": 2.497, "share_of_its_oxygens_on_Si": 0.56, "share_of_its_oxygens_on_Hf": 0.48}}, "Si_O_Si_bridges": 42, "oxygens_on_one_Si": 12, "O_O_bonds": 0}, "structure_from_the_learned_potentials": {"cell_angstrom": [10.5, 10.5, 29.0], "elements": "O Si O Si O O O Si O O Si Si O O Si Si O Si O Si O O O O O O Si O O Si Si O Si O O O O O O O O O Si O Si Si Si Si O O O O O O O O Si Si O O O O Si Si O O Si O O O O Si O O Hf O Hf O O O O O O O Hf Hf O Hf O O O O O O O O O O O Hf O Hf O O O Hf Hf O Hf O Hf O O O O Hf O O O O O Hf Hf Hf O Hf O Hf O O O O O Hf Hf O Hf Hf Hf O Hf O Hf O Sr O Sr O O Sr O Sr O Nb O Sr Nb O O O Sr O O", "tags": "1001101011100111000101100011100111001000000110010111100010001011001111101211211111111112221221112222222121112221222121212221111122212112222111221111111111111111111", "positions_angstrom": [[5.791, 1.364, 12.27], [8.084, 5.656, 6.465], [2.458, 1.23, 7.661], [2.359, 3.959, 15.689], [4.171, 6.163, 9.784], [4.621, 7.228, 5.37], [2.332, 2.918, 9.783], [8.967, 0.831, 7.049], [0.491, 8.46, 12.756], [5.981, 8.31, 10.419], [1.605, 1.878, 10.867], [7.81, 8.662, 6.666], [7.625, 8.585, 8.299], [8.491, 6.51, 10.76], [3.209, 6.4, 11.058], [6.708, 9.344, 9.438], [8.011, 5.58, 8.093], [2.859, 3.557, 5.632], [8.404, 7.239, 6.138], [8.036, 6.925, 12.311], [5.014, 1.647, 7.108], [6.383, 6.867, 12.501], [1.588, 0.476, 10.063], [6.356, 9.006, 6.034], [0.539, 3.223, 7.829], [4.599, 8.04, 7.833], [6.814, 1.463, 10.954], [9.308, 4.256, 9.916], [8.304, 5.383, 19.695], [5.016, 5.669, 5.784], [3.93, 6.607, 8.259], [7.327, 10.494, 10.46], [1.222, 7.394, 9.058], [2.948, 5.18, 11.991], [9.648, 1.973, 6.1], [4.716, 5.544, 7.362], [4.132, 0.671, 14.324], [10.43, 6.488, 8.817], [6.643, 5.344, 5.7], [5.637, 10.237, 8.623], [2.336, 6.854, 8.017], [2.965, 3.714, 7.243], [6.07, 1.26, 8.254], [9.776, 4.025, 12.559], [5.45, 8.055, 11.915], [10.417, 3.417, 6.311], [4.815, 8.59, 6.304], [9.74, 9.334, 12.32], [9.85, 0.458, 8.344], [9.853, 9.871, 10.796], [6.76, 0.327, 14.532], [2.336, 1.721, 12.252], [1.769, 7.015, 10.558], [3.967, 4.629, 5.037], [7.546, 1.38, 7.607], [0.984, 8.976, 8.909], [5.497, 0.323, 13.543], [3.644, 0.997, 6.519], [3.87, 9.921, 6.089], [9.304, 4.615, 6.08], [0.018, 2.19, 10.866], [1.226, 3.705, 5.328], [9.04, 5.751, 9.381], [9.399, 3.284, 11.226], [8.76, 9.914, 6.261], [3.258, 1.998, 5.272], [0.251, 10.268, 9.514], [5.345, 9.353, 12.877], [6.006, 2.088, 9.669], [8.687, 6.252, 13.597], [1.591, 4.513, 14.433], [2.073, 2.758, 8.196], [10.219, 2.545, 18.339], [3.321, 9.152, 22.141], [8.663, 3.874, 18.394], [7.002, 7.808, 18.229], [1.569, 8.038, 22.427], [10.283, 7.8, 18.179], [9.559, 0.023, 13.466], [2.512, 4.858, 19.663], [2.789, 7.337, 14.818], [8.627, 7.877, 20.26], [5.145, 0.041, 19.803], [1.934, 10.069, 16.305], [3.517, 1.266, 19.86], [3.386, 6.563, 19.795], [8.598, 2.587, 20.34], [10.32, 0.125, 23.53], [8.568, 4.223, 23.956], [5.067, 4.222, 23.963], [5.119, 8.206, 16.375], [8.571, 1.417, 23.905], [1.571, 9.477, 23.953], [5.061, 7.893, 20.254], [5.109, 2.529, 20.324], [1.53, 7.565, 20.226], [10.318, 9.153, 22.14], [8.568, 9.475, 23.956], [5.069, 6.665, 23.906], [3.32, 5.372, 23.532], [10.316, 1.375, 21.945], [3.321, 0.122, 23.532], [1.566, 6.667, 23.898], [10.408, 10.313, 18.46], [1.565, 1.418, 23.902], [10.152, 1.271, 19.864], [10.232, 6.569, 19.769], [3.225, 2.292, 18.109], [6.819, 0.123, 23.532], [3.322, 3.903, 22.141], [8.567, 2.787, 22.43], [3.71, 3.062, 15.391], [6.815, 3.904, 22.142], [3.321, 1.376, 21.95], [5.07, 9.474, 23.959], [3.172, 1.162, 16.255], [6.814, 6.626, 21.95], [7.039, 2.666, 18.302], [6.817, 9.154, 22.14], [1.551, 2.312, 20.212], [10.319, 6.625, 21.945], [8.568, 8.038, 22.429], [6.818, 5.372, 23.534], [1.487, 9.082, 18.026], [5.166, 5.613, 19.093], [5.386, 9.274, 18.176], [2.707, 5.017, 16.9], [8.657, 9.179, 18.546], [1.572, 4.225, 23.955], [3.32, 6.626, 21.948], [5.072, 1.416, 23.908], [0.068, 5.012, 18.585], [8.57, 6.664, 23.9], [1.545, 3.599, 18.461], [6.709, 6.61, 19.82], [10.32, 3.901, 22.14], [5.069, 8.036, 22.431], [1.571, 2.787, 22.428], [10.32, 5.373, 23.529], [9.023, 1.573, 15.86], [6.818, 1.319, 19.756], [2.475, 10.154, 19.289], [5.068, 2.786, 22.432], [6.818, 1.378, 21.948], [5.156, 3.821, 17.465], [8.313, 8.541, 12.398], [0.703, 6.01, 12.848], [7.986, 2.45, 11.39], [8.5, 0.058, 20.077], [9.706, 3.705, 14.924], [8.681, 9.137, 16.272], [7.333, 6.788, 15.753], [7.035, 10.38, 18.093], [8.552, 0.07, 15.103], [1.409, 2.831, 16.409], [2.521, 9.389, 13.508], [3.834, 6.839, 16.196], [5.118, 5.617, 15.702], [8.252, 4.713, 16.678], [3.878, 7.655, 11.891], [3.894, 3.27, 12.937], [4.59, 0.274, 17.134], [3.098, 7.614, 17.998]]}, "structure_after_r2SCAN": {"cell_angstrom": [10.5, 10.5, 29.0], "elements": "O Si O Si O O O Si O O Si Si O O Si Si O Si O Si O O O O O O Si O O Si Si O Si O O O O O O O O O Si O Si Si Si Si O O O O O O O O Si Si O O O O Si Si O O Si O O O O Si O O Hf O Hf O O O O O O O Hf Hf O Hf O O O O O O O O O O O Hf O Hf O O O Hf Hf O Hf O Hf O O O O Hf O O O O O Hf Hf Hf O Hf O Hf O O O O O Hf Hf O Hf Hf Hf O Hf O Hf O Sr O Sr O O Sr O Sr O Nb O Sr Nb O O O Sr O O", "tags": "1001101011100111000101100011100111001000000110010111100010001011001111101211211111111112221221112222222121112221222121212221111122212112222111221111111111111111111", "positions_angstrom": [[5.85, 1.39, 12.18], [8.084, 5.656, 6.465], [2.458, 1.23, 7.661], [2.691, 4.227, 15.529], [4.217, 6.191, 9.775], [4.621, 7.228, 5.37], [2.351, 2.921, 9.78], [8.967, 0.831, 7.049], [0.566, 8.528, 12.744], [6.03, 8.361, 10.44], [1.612, 1.881, 10.855], [7.81, 8.662, 6.666], [7.625, 8.585, 8.299], [8.506, 6.596, 10.717], [3.266, 6.465, 11.046], [6.735, 9.372, 9.432], [8.011, 5.58, 8.093], [2.859, 3.557, 5.632], [8.404, 7.239, 6.138], [8.09, 6.998, 12.278], [5.014, 1.647, 7.108], [6.448, 6.928, 12.502], [1.609, 0.48, 10.054], [6.356, 9.006, 6.034], [0.539, 3.223, 7.829], [4.599, 8.04, 7.833], [6.882, 1.506, 10.894], [9.322, 4.302, 9.93], [8.728, 5.718, 19.573], [5.016, 5.669, 5.784], [3.93, 6.607, 8.259], [7.396, 10.545, 10.392], [1.225, 7.4, 9.053], [3.003, 5.219, 11.94], [9.648, 1.973, 6.1], [4.716, 5.544, 7.362], [4.276, 0.85, 14.231], [10.43, 6.488, 8.817], [6.643, 5.344, 5.7], [5.637, 10.237, 8.623], [2.336, 6.854, 8.017], [2.965, 3.714, 7.243], [6.07, 1.26, 8.254], [9.898, 4.023, 12.54], [5.496, 8.109, 11.936], [10.417, 3.417, 6.311], [4.815, 8.59, 6.304], [9.81, 9.391, 12.303], [9.85, 0.458, 8.344], [9.868, 9.868, 10.764], [6.912, 0.476, 14.443], [2.332, 1.74, 12.25], [1.814, 7.056, 10.542], [3.967, 4.629, 5.037], [7.546, 1.38, 7.607], [0.984, 8.976, 8.909], [5.627, 0.399, 13.493], [3.644, 0.997, 6.519], [3.87, 9.921, 6.089], [9.304, 4.615, 6.08], [0.029, 2.194, 10.808], [1.226, 3.705, 5.328], [9.037, 5.78, 9.375], [9.448, 3.31, 11.217], [8.76, 9.914, 6.261], [3.258, 1.998, 5.272], [0.269, 10.277, 9.498], [5.425, 9.407, 12.898], [6.032, 2.129, 9.638], [8.814, 6.298, 13.501], [1.776, 4.791, 14.382], [2.073, 2.758, 8.196], [10.624, 2.861, 18.158], [3.758, 9.504, 21.959], [9.07, 4.189, 18.299], [7.422, 8.115, 18.072], [2.006, 8.39, 22.244], [10.687, 8.099, 18.003], [9.694, 0.158, 13.359], [2.87, 5.228, 19.518], [3.158, 7.611, 14.707], [9.059, 8.211, 20.089], [5.559, 0.37, 19.64], [2.256, 10.346, 16.167], [3.945, 1.606, 19.688], [3.804, 6.895, 19.629], [9.033, 2.921, 20.166], [10.757, 0.477, 23.347], [9.005, 4.574, 23.773], [5.504, 4.574, 23.78], [5.504, 8.493, 16.249], [9.008, 1.768, 23.722], [2.009, 9.828, 23.771], [5.488, 8.23, 20.066], [5.538, 2.87, 20.144], [1.947, 7.948, 20.036], [10.756, 9.504, 21.958], [9.005, 9.826, 23.773], [5.506, 7.017, 23.723], [3.758, 5.724, 23.349], [10.753, 1.727, 21.762], [3.758, 0.473, 23.35], [2.003, 7.018, 23.716], [10.812, 10.612, 18.311], [2.002, 1.77, 23.72], [10.579, 1.593, 19.683], [10.655, 6.892, 19.598], [3.656, 2.651, 17.956], [7.257, 0.475, 23.349], [3.759, 4.254, 21.958], [9.005, 3.139, 22.247], [4.024, 3.336, 15.155], [7.252, 4.255, 21.96], [3.758, 1.727, 21.767], [5.507, 9.825, 23.776], [3.478, 1.447, 16.139], [7.251, 6.978, 21.767], [7.458, 2.967, 18.147], [7.254, 9.506, 21.957], [1.971, 2.663, 20.04], [10.756, 6.976, 21.763], [9.005, 8.39, 22.247], [7.255, 5.723, 23.351], [1.884, 9.372, 17.911], [5.571, 5.945, 18.896], [5.791, 9.586, 18.015], [3.08, 5.278, 16.734], [9.064, 9.493, 18.387], [2.009, 4.576, 23.773], [3.758, 6.978, 21.766], [5.51, 1.768, 23.725], [0.458, 5.327, 18.417], [9.008, 7.015, 23.717], [1.958, 3.933, 18.31], [7.12, 6.927, 19.645], [10.757, 4.252, 21.958], [5.506, 8.387, 22.248], [2.008, 3.138, 22.246], [10.757, 5.724, 23.346], [9.251, 1.769, 15.742], [7.229, 1.629, 19.588], [2.867, 10.52, 19.118], [5.505, 3.137, 22.25], [7.255, 1.729, 21.765], [5.591, 4.107, 17.26], [8.376, 8.612, 12.426], [0.749, 6.087, 12.724], [8.024, 2.506, 11.371], [8.912, 0.395, 19.9], [9.994, 3.873, 14.91], [9.017, 9.35, 16.125], [7.691, 7.048, 15.657], [7.435, 10.686, 17.907], [8.726, 0.277, 15.004], [1.806, 3.059, 16.282], [2.527, 9.638, 13.531], [4.211, 7.118, 16.061], [5.494, 5.901, 15.563], [8.584, 4.998, 16.589], [3.93, 7.719, 11.867], [4.028, 3.281, 12.708], [4.922, 0.566, 17.005], [3.474, 7.907, 17.839]]}, "run_times": ["melt and quench of 2 cells with the learned potential PET-MAD, 64 runs (163 atoms): 3,030 to 8,620 s each on 4 vCPUs (AMD EPYC, Intel Xeon).", "r²SCAN relaxation, 128 runs (163 atoms): 146 to 1,236 s each on 16 vCPUs (AMD EPYC, Intel Xeon).", "HSE06 single point, 4 runs (163 atoms): 432 to 804 s each on 16 vCPUs (AMD EPYC)."]}